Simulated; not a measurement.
{"formula": "La3Co4Ni2", "space_group": "C2/m", "property": "electric field gradients and quadrupole couplings", "method": {"name": "r²SCAN", "program": "our DFT code", "known_error": "In our tests on 74 crystals, none a known magnet or with a U, 83 quadrupole couplings lay typically 10% from the measured ones, but small ones can be far off, and in four salts with nearly degenerate d orbitals Fe's Mössbauer splittings were mostly 1.6 to 3 times too large."}, "notes": ["The gradients are for atoms at rest. Vzz is the tensor's principal value of largest size. A coupling is the size of eQVzz/h, for the isotope's tabulated quadrupole moment Q (Stone, IAEA, INDC(NDS)-0833, 2021). A site's number counts its element's sites in the structure's order.", "The gradient at Ni is less sure than the known error says. In our repeats of gradients over 0.3 × 10²¹ V/m² that passed our other checks, our DFT code's and VASP's sizes differed by over a quarter at 17 of 48 sites of Ni and 12 of 44 of Ir, against 4% of all others.", "The gradients are those of the magnetic state, whose order, uneven filling of the orbitals or slight distortion can give a site a gradient or an asymmetry that the structure's symmetry forbids. Where it makes a site's atoms differ, the largest is given. An NQR line leaves out the hyperfine field of that order, which would split it.", "The remaining notes are on the crystal's structure and ground state.", "r²SCAN puts the magnetic metals Cr, Fe and Co too low in energy beside many of their compounds, so one that has been made can seem unstable, most of all where that element is among its competing phases.", "r²SCAN can give a metal moments that are too large, or that the real one lacks, and can choose the wrong order."], "caution": "Some of these results are doubtful; see the notes after them.", "structure": {"cell": {"a": 11.021, "b": 3.957, "c": 8.197, "beta": 98.66}, "sites": [["La", "2a", 0, 0, 0], ["La", "4i", 0.3366, 0, 0.3381], ["Co", "4i", 0.0524, 0, 0.3934], ["Co", "4i", 0.2761, 0, 0.9451], ["Ni", "4i", 0.3861, 0, 0.7294]], "relaxed_in": "r²SCAN", "starting_structure": "a calculated one from the Alexandria database"}, "values": {"sites": {"La1": {"Vzz_1e21_V_per_m2": -10.3, "asymmetry": 0.01, "isotope": "139La", "quadrupole_coupling_size_MHz": 51.2, "highest_NQR_line_MHz": 11.0}, "La2": {"Vzz_1e21_V_per_m2": -9.51, "asymmetry": 0.03, "isotope": "139La", "quadrupole_coupling_size_MHz": 47.4, "highest_NQR_line_MHz": 10.2}, "Co1": {"Vzz_1e21_V_per_m2": -3.11, "asymmetry": 0.88, "Vzz_axis": "along b", "isotope": "59Co", "quadrupole_coupling_size_MHz": 31.6, "highest_NQR_line_MHz": 6.21}, "Co2": {"Vzz_1e21_V_per_m2": 4.49, "asymmetry": 0.41, "Vzz_axis": "at 89° to its shortest bond (to Co)", "isotope": "59Co", "quadrupole_coupling_size_MHz": 45.6, "highest_NQR_line_MHz": 9.61}, "Ni": {"Vzz_1e21_V_per_m2": -3.05, "asymmetry": 0.23, "isotope": "61Ni", "quadrupole_coupling_size_MHz": 12.0, "highest_NQR_line_MHz": 6.03}}}, "ground_state": {"method": "r²SCAN", "program": "our DFT code", "energy_above_hull_meV_per_atom": 95, "magnetic_order": "antiferromagnetic"}, "notes_on_the_results": {"notes": ["By Löwdin's projections, Co1's d orbitals hold 7.83 electrons, and dxy + dx²−y² − (dxz + dyz)/2 − dz² is −0.04, with z along the axis of Vzz; Co2's d orbitals hold 7.79 electrons, and dxy + dx²−y² − (dxz + dyz)/2 − dz² is +0.01, with z along the axis of Vzz. These counts move charge from anions to cations, so they compare only between sites with like neighbours, and to about 0.03 electron. A positive imbalance makes Vzz more positive, but uneven p orbitals, which aren't counted, often outweigh it.", "At La1, La2 and Ni, a coarser mesh of k-points may change the gradient by up to a quarter, or by 0.04 × 10²¹ V/m² where it is small.", "Where the asymmetry is near 1, Vzz's sign and axis say little."]}, "run_times": {"this_property": ["Our DFT code, r²SCAN single point with electric field gradients, 2 runs (18 atoms, spin-polarised): 82 s (300 k-points) and 1.9 min (540 k-points) on 16 vCPUs (AMD EPYC).", "Our DFT code, r²SCAN single point (18 atoms, 300 k-points, spin-polarised): 90 s on 16 vCPUs (AMD EPYC).", "Together these used 76 vCPU-minutes."]}}